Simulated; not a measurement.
{"material": "amorphous As₂₅Sn₇Se₆₈", "family": "infrared chalcogenide glasses", "design": {"base": "Se", "second": "As", "second_percent": 25, "third": "Sn", "third_percent": 7, "fourth": null, "fourth_percent": 0}, "nominal_atomic_percent": {"As": 25.0, "Se": 68.0, "Sn": 7.0}, "method": "One cell of this glass, which learned potentials quenched from the melt and DFT then relaxed. One cell's values scatter about the glass's. The melts were cooled under a load, which was chosen to bring six trial glasses near their measured densities. So fast a quench leaves more disorder than a real glass has, and the composition may really crystallise or unmix. VASP then calculated the cells in r²SCAN+rVV10 at one k-point, without spin. A cell counts as relaxed if no force is over 0.15 eV/Å. A learned potential proposes how the ions follow a strain or a field, and directions in which it slides are pinned. That can leave one cell's modulus a fifth too high. The moduli are Voigt's averages, an upper bound. Neighbours are counted within 0.4 Å of the sum of their covalent radii but not across four-membered rings, and their means are over the atoms. The mean bond length averages each kind of bond's median. The formation energy is from the elements' crystals and molecules, whose runs had their own cutoff and k-meshes, with no correction. The electrons' responses are plain r²SCAN's. The spectrum is of independent electrons on a finer mesh, with the empty bands raised by HSE06's shift. Tauc's line is fitted where α is 100,000 to 400,000 per cm. The index is at 1550 nm, from that spectrum alone. The index leaves out the defects' absorption, below the Tauc gap or under 0.25 eV in r²SCAN. A nearly gapless cell's index can be a fifth from the others'.", "check_against_measurements": {"summary": "Against measurements on chalcogenide films and glasses, this method's mean error, and its root-mean-square error in a change, were: density 3% low and 4% (32 cases, and 1 with no value); Young's modulus 14% low and 20% (32 cases); index 7% high and 11% (18 cases); dielectric constant κ 4% high and 24% (8 cases, and 2 with no value); Tauc gap 22% low and 29% (27 cases). Over amorphous materials of all sorts, they were 1% high and 2% for 50 bond lengths, and 1% high and 13% for 53 coordination numbers. Between like materials the Tauc gap did no better than predicting no change. There were too few cases to judge dielectric constant κ. No formation energy or thermal conductivity was compared.", "properties": {"density": {"bar": "met", "least_change_taken_as_resolved": "10%"}, "Young's modulus": {"bar": "missed, with an error in a change of 20%, against a bar of 13% and 44% for predicting no change", "least_change_taken_as_resolved": "22%"}, "refractive index": {"bar": "missed, with an error in a change of 11%, against a bar of 3.5% and 22% for predicting no change", "least_change_taken_as_resolved": "13%"}, "mean bond length": {"bar": "missed, with an error in a change of 2.7% among films, against a bar of 2% and 22% for predicting no change", "least_change_taken_as_resolved": "4%"}, "mean coordination number": {"bar": "missed, with an error in a change of 13% (15% among films), against a bar of 10% and 69% for predicting no change", "least_change_taken_as_resolved": "17%"}}, "failed": {"Tauc gap, between like materials": "an error in a change of 29%, against a bar of 9% and 24% for predicting no change"}}, "atoms_in_the_cell": {"As": 26, "Se": 70, "Sn": 7}, "density_g_per_cm3": 4.488, "youngs_modulus_gpa": 15.33, "mean_coordination": 2.388, "mean_bond_length_angstrom": 2.45, "formation_energy_ev_per_atom": -0.083, "static_dielectric_constant": 9.903, "refractive_index": 2.773, "tauc_gap_ev": 1.387, "bulk_modulus_gpa": 12.56, "shear_modulus_gpa": 5.912, "electronic_dielectric_constant": 7.429, "hse06_gap_between_levels_at_gamma_ev": 1.731, "failures": [], "structure_from_the_learned_potential": {"cubic_cell_side_angstrom": 14.43, "positions_angstrom": {"As": [[0.638, 10.614, 3.578], [9.1, 6.261, 9.435], [2.109, 14.131, 2.808], [6.231, 8.937, 13.827], [10.351, 4.102, 7.15], [8.383, 0.589, 1.777], [2.407, 3.249, 3.004], [3.336, 13.406, 14.145], [1.64, 14.367, 11.119], [10.051, 12.723, 3.996], [1.491, 6.44, 6.922], [11.383, 4.677, 0.451], [7.485, 11.388, 6.116], [0.403, 12.673, 6.231], [9.439, 1.601, 9.587], [4.437, 11.019, 7.222], [10.881, 7.996, 11.925], [4.912, 4.634, 1.025], [4.599, 10.078, 10.687], [8.452, 6.527, 4.761], [8.313, 12.835, 9.391], [5.695, 1.965, 10.741], [5.728, 7.709, 2.843], [1.298, 8.074, 10.195], [1.838, 9.592, 5.535], [8.239, 11.587, 0.8]], "Se": [[12.569, 7.148, 2.847], [13.58, 13.814, 1.108], [7.88, 13.728, 3.742], [3.84, 10.734, 4.884], [3.963, 3.014, 12.088], [9.088, 6.364, 11.825], [12.79, 6.534, 11.897], [10.035, 7.654, 6.214], [11.399, 3.112, 11.473], [1.331, 12.815, 12.925], [2.384, 7.326, 4.866], [0.55, 9.425, 0.116], [6.759, 6.163, 1.271], [3.121, 0.307, 6.411], [2.638, 12.996, 9.322], [0.636, 3.489, 8.748], [5.803, 12.983, 6.867], [6.593, 2.308, 5.843], [2.642, 1.044, 0.901], [5.46, 10.989, 12.756], [13.341, 14.406, 3.378], [2.838, 7.915, 8.352], [7.55, 0.487, 8.51], [13.156, 11.061, 11.301], [11.293, 5.231, 9.103], [8.939, 12.8, 13.218], [1.038, 8.663, 2.264], [7.636, 2.261, 12.179], [13.805, 14.258, 10.345], [6.507, 6.671, 6.208], [13.876, 7.749, 7.064], [12.609, 9.357, 0.004], [10.373, 11.525, 1.887], [10.527, 6.223, 2.104], [8.552, 9.401, 14.281], [5.161, 14.102, 11.368], [6.088, 8.171, 10.252], [3.886, 0.631, 4.209], [10.334, 13.834, 10.232], [9.404, 11.998, 7.367], [8.225, 2.941, 2.504], [5.206, 9.618, 1.457], [0.613, 2.667, 12.876], [11.138, 1.347, 13.045], [4.535, 4.259, 3.388], [1.335, 5.803, 11.049], [13.543, 0.244, 6.577], [8.635, 2.767, 4.772], [12.166, 4.128, 5.59], [6.082, 0.461, 1.024], [13.197, 6.109, 14.15], [3.89, 4.102, 8.077], [12.739, 3.341, 1.923], [5.481, 6.419, 11.66], [2.991, 12.154, 1.758], [11.339, 10.788, 9.857], [6.45, 9.698, 7.49], [3.212, 6.311, 0.788], [12.213, 11.429, 13.441], [7.844, 8.571, 3.648], [1.061, 3.861, 4.944], [0.909, 11.707, 8.407], [1.456, 4.852, 1.389], [12.84, 11.341, 6.392], [11.313, 8.431, 9.577], [12.771, 10.213, 4.293], [10.896, 1.837, 7.643], [2.745, 9.124, 11.828], [11.067, 0.461, 3.668], [7.792, 4.176, 9.397]], "Sn": [[6.994, 14.413, 13.138], [13.273, 1.701, 0.013], [1.049, 1.929, 6.692], [6.313, 4.401, 7.302], [3.703, 5.006, 10.495], [12.269, 6.672, 5.367], [13.743, 2.344, 10.656]]}}, "structure_relaxed_by_dft": {"cubic_cell_side_angstrom": 14.539, "positions_angstrom": {"As": [[0.757, 10.67, 3.601], [9.13, 6.253, 9.565], [2.087, 14.235, 2.856], [6.239, 8.967, 14.057], [10.395, 4.116, 7.195], [8.397, 0.587, 1.75], [2.338, 3.328, 3.085], [3.342, 13.633, 14.248], [1.695, 14.441, 11.108], [10.16, 12.943, 3.987], [1.514, 6.453, 6.962], [11.724, 4.571, 0.466], [7.566, 11.549, 6.12], [0.343, 12.693, 6.269], [9.5, 1.609, 9.613], [4.536, 11.079, 7.224], [10.922, 7.972, 12.119], [4.904, 4.782, 1.233], [4.568, 10.193, 10.901], [8.692, 6.803, 4.927], [8.345, 12.934, 9.381], [5.771, 2.026, 10.779], [5.825, 7.854, 3.068], [1.342, 8.072, 10.244], [1.924, 9.605, 5.563], [8.284, 11.707, 0.793]], "Se": [[12.249, 7.34, 2.982], [13.701, 13.825, 1.076], [7.99, 13.945, 3.81], [3.95, 10.713, 4.876], [4.024, 3.156, 12.02], [9.154, 6.307, 11.961], [12.903, 6.585, 12.093], [10.204, 7.928, 6.472], [11.542, 3.015, 11.546], [1.396, 12.937, 12.981], [2.407, 7.333, 4.889], [0.465, 9.54, 0.084], [6.802, 6.231, 1.538], [3.009, 0.211, 6.474], [2.583, 12.99, 9.32], [0.59, 3.463, 8.762], [5.819, 13.094, 6.896], [7.158, 2.366, 5.808], [2.597, 1.113, 0.982], [5.369, 11.023, 13.043], [13.449, 14.481, 3.331], [2.936, 7.88, 8.445], [7.571, 0.509, 8.573], [13.194, 11.18, 11.339], [11.305, 5.216, 9.17], [9.014, 12.865, 13.304], [0.915, 8.724, 2.216], [7.695, 2.237, 12.277], [13.958, 14.371, 10.368], [6.651, 6.703, 6.245], [14.057, 7.84, 7.142], [12.624, 9.528, 14.528], [10.395, 11.601, 1.948], [10.614, 5.83, 2.21], [8.562, 9.485, 14.43], [5.179, 14.26, 11.428], [6.109, 8.329, 10.404], [3.818, 0.643, 4.298], [10.32, 13.946, 10.33], [9.484, 12.24, 7.331], [7.833, 2.918, 2.25], [5.235, 9.678, 1.575], [0.726, 2.653, 12.911], [11.395, 1.262, 13.158], [4.46, 4.301, 3.584], [1.37, 5.791, 11.029], [13.573, 0.138, 6.63], [8.746, 3.312, 4.336], [12.253, 4.245, 5.687], [6.134, 0.296, 0.948], [13.347, 6.246, 14.359], [4.009, 4.06, 7.942], [13.146, 3.257, 1.916], [5.427, 6.494, 11.643], [3.028, 12.312, 1.708], [11.345, 10.812, 9.964], [6.608, 9.868, 7.569], [3.254, 6.52, 1.117], [12.299, 11.584, 13.472], [7.973, 8.764, 3.731], [1.019, 3.829, 5.079], [0.805, 11.725, 8.464], [1.482, 5.002, 1.469], [12.905, 11.304, 6.394], [11.333, 8.438, 9.766], [12.976, 10.259, 4.251], [10.945, 1.841, 7.648], [2.763, 9.074, 11.956], [11.177, 0.551, 3.562], [7.758, 4.19, 9.459]], "Sn": [[7.057, 14.464, 13.146], [13.558, 1.615, 14.508], [0.959, 1.84, 6.752], [6.461, 4.385, 7.239], [3.742, 5.079, 10.32], [12.328, 6.802, 5.522], [13.904, 2.336, 10.732]]}}, "run_times": ["melt and quench on a learned NEP in LAMMPS, and an anneal on PET-MAD-S 1.6, 6 runs (97 to 103 atoms): 856 to 1,405 s each on 4 vCPUs (AMD EPYC).", "r²SCAN+rVV10 relaxation in VASP, 6 runs (97 to 103 atoms): 476 to 2,268 s each on 16 vCPUs (AMD EPYC, Intel Xeon).", "r²SCAN response to a field in VASP, with no result: 71 s on 16 vCPUs (Intel Xeon).", "r²SCAN+rVV10 elastic constants in VASP, 6 runs (97 to 103 atoms): 797 to 1,978 s each on 16 vCPUs (AMD EPYC, Intel Xeon).", "HSE06 levels in VASP, 4 runs (97 to 103 atoms): 244 to 1,634 s each on 16 vCPUs (AMD EPYC, Intel Xeon).", "r²SCAN optical spectrum in VASP, 4 runs (97 to 103 atoms): 375 to 1,117 s each on 16 vCPUs (AMD EPYC, Intel Xeon).", "r²SCAN response to a field in VASP, 3 runs (97 to 103 atoms): 1,679 to 2,751 s each on 16 vCPUs (AMD EPYC).", "r²SCAN+rVV10 force constants in VASP, 3 runs (97 to 103 atoms): 456 to 671 s each on 16 vCPUs (AMD EPYC, Intel Xeon)."]}